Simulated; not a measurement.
{"title": "On bare α-MoO₃(010), SOCl₂ hands one Cl to one Mo atom, while the rest of it bonds to an O atom", "sort": "barrier of a ligand's transfer to an oxide", "process": "A model of a step in thermal atomic layer etching. Materials and reagents are varied systematically, so this pair needn't be a known or workable etch.", "equation": "O* + SOCl₂ → O–SOCl* + Cl*", "notation": "A star marks what is bound to the surface. Each gas is the one written molecule, though some would condense or form dimers, as those of Al and Ga do strongly.", "surface": "bare α-MoO₃(010). The reacting atom is one of the top Mo atoms, chosen for its low coordination. It starts with 6 O as neighbours. Only paths that hand the ligand to that atom were searched.", "series": [{"series": "On oxides, SOCl₂ hands one Cl to a metal atom, while the rest of it bonds to an O atom", "what_changes": "the surface", "here": "bare α-MoO₃(010)"}, {"series": "On bare α-MoO₃(010), a reagent hands one Cl to one Mo atom, while the rest of it bonds to an O atom", "what_changes": "the reagent", "here": "SOCl₂"}], "method": {"slab": "The slab was cut from the bulk crystal, with one double layer of octahedra, of which the lower Mo and two in three of their O are held. For this record DFT relaxed all but the 27 held atoms of the slab's 72 (Mo₁₈O₅₄), in a periodic cell of 11.04 by 11.71 Å at 90° (1.29 nm²) that is 22.5 Å high.", "dft": "Plane-wave PAW DFT, with a cutoff of 540 eV (around which the plane waves fade out), the Γ point alone, Gaussian smearing of 0.02 eV and a dipole correction. Each gas is one molecule in a box, at the same cutoff. Structures were converged on r²SCAN+rVV10's own forces, to 0.03 eV/Å unless a doubt says otherwise, by our optimiser, in which a learned potential only chooses the next point. Each energy is then a single point with a search for lower electronic states, magnetic ones included. The values in HSE06-D3(BJ), rev-vdW-DF2, RPBE and ωB97M-V are such single points on r²SCAN+rVV10's structures, and not those methods' own minima or saddles. RPBE has no dispersion term, so can put a state that dispersion binds, as it does a large adsorbed molecule, far too high.", "search": "Paths were searched with the potential PET-MAD (PET-MAD-S 1.6, learned from r²SCAN without spin), with D3(BJ) added. From 16 choices of reacting atoms it relaxed 279 poses with the bonds half made, tried to climb from 47 of them to saddles, and drove the bonds from 20 other starts, and found 24 paths, repeats included. The choices were of these sorts: S goes to a terminal O of the same Mo atom; S goes to a bridging O of the same Mo atom; S goes to a terminal O that isn't bonded to that Mo atom; S goes to a bridging O that isn't bonded to that Mo atom. 2 of the lowest paths were then tried in DFT. The record gives one that runs downhill from the gas if there is one, and otherwise the lowest, preferring those without side reactions. Each saddle has a negative curvature in DFT, and was followed down on both sides. A lower path, or another reaction altogether, may exist. Any barrier between the gas and the path's start wasn't searched for in DFT.", "zero_point_terms": "They are harmonic, from the vibrations of 13 atoms at and around the reacting bonds, with all the others held.", "warnings": "The optimiser's points go through the program's interface for dynamics, which can warn of a trajectory's energy whenever the search jumps to an unrelated structure. A real change of electronic state at a given structure shows against its single point, and is then listed as a doubt."}, "known_errors": ["This sort of step hasn't been checked against measurements on surfaces.", "A search with twice the effort and another seed led DFT to a highest saddle or a product over 0.1 eV lower in 8 of 28 repeated cases (by up to 1.19 eV), and to another sort of outcome in 3. On bare oxides alone, it found a lower one in 4 of 7. A finer k-mesh changed 14 cases' energies by 0.003 eV on average (0.4% of their mean size), and by at most 0.01.", "Molecules and crystals passed our check of the changes between like cases, against measured or tabulated enthalpies, which include the vibrations that these energies lack. r²SCAN+rVV10's mean errors, with their shares of the enthalpies' mean size, were 0.17 eV (5%) for 19 sublimations of halides, 0.10 eV (9%) for 13 gaseous dimers and adducts, 0.31 eV (33%) for 9 gas reactions that each exchange two to four F for Cl (half of it from InF₃ alone) and 0.33 eV (35%) for 4 reactions that form gaseous acetylacetonates. In the first two groups its values mostly lie above the enthalpies. On r²SCAN+rVV10's structures the four shares were 4, 8, 50 and 52% in HSE06-D3(BJ); 11, 10, 39 and 46% in rev-vdW-DF2; 43, 42, 41 and 53% in RPBE; 4, 5, 35 and 24% in ωB97M-V.", "Energies are electronic ones, extrapolated to no smearing, with no zero-point, thermal or entropy terms and no spin–orbit coupling. They hold for this slab and coverage, and the slab's size wasn't varied for this case.", "Products in which the halogen has also taken the site of one of the surface's O weren't sought, so the series leave out the few that turned up. "], "doubts": ["The face's indices are those of the setting Pbnm. The slab is one sheet, which is too thin for a step that removes Mo.", "Some of these results are doubtful; see the notes after them."], "reacting_bonds": {"site_and_mechanism": "S goes to a terminal O that isn't bonded to that Mo atom", "bonds_to_form": ["Cl76–Mo55", "S73–O66"], "bonds_to_break": ["S73–Cl76"]}, "outcome": "One saddle was found on the path.", "values": [{"quantity": "barrier", "definition": "The energy of the saddle less that of the path's start.", "eV": {"r²SCAN+rVV10": 1.82, "HSE06-D3(BJ)": 2.17, "rev-vdW-DF2": 1.76, "RPBE": 2.52, "ωB97M-V": 2.2}, "agreement": "The slab's 4 methods with dispersion span 0.44 eV, or 24% of r²SCAN+rVV10's value.", "zero_point_term_to_add_eV": {"r²SCAN+rVV10": 0.0}}, {"quantity": "saddle's energy from the gas", "definition": "The energy of the saddle less that of the reactants apart. It's negative where the saddle lies below the gas's level.", "eV": {"r²SCAN+rVV10": 1.53, "HSE06-D3(BJ)": 1.86, "rev-vdW-DF2": 1.55, "RPBE": 2.76, "ωB97M-V": 1.91}, "agreement": "The slab's 4 methods with dispersion agree on the sign, and span 0.38 eV, or 25% of r²SCAN+rVV10's value. RPBE, without dispersion, has the same sign as r²SCAN+rVV10.", "zero_point_term_to_add_eV": {"r²SCAN+rVV10": 0.01}}, {"quantity": "reverse barrier", "definition": "The energy of the saddle less that of the path's end.", "eV": {"r²SCAN+rVV10": 0.35, "HSE06-D3(BJ)": 0.43, "rev-vdW-DF2": 0.25, "RPBE": 0.27, "ωB97M-V": 0.34}, "agreement": "The slab's 4 methods with dispersion span 0.18 eV, or 51% of r²SCAN+rVV10's value.", "zero_point_term_to_add_eV": {"r²SCAN+rVV10": -0.02}}, {"quantity": "largest rise", "definition": "Each method's own largest rise from one state to a later one, between the reactants and the products, among the states that it calculated. In r²SCAN+rVV10 it's from the path's start to the saddle.", "eV": {"r²SCAN+rVV10": 1.82, "HSE06-D3(BJ)": 2.17, "rev-vdW-DF2": 1.76, "RPBE": 2.76, "ωB97M-V": 2.2}, "agreement": "The slab's 4 methods with dispersion span 0.44 eV, or 24% of r²SCAN+rVV10's value.", "zero_point_term_to_add_eV": {"r²SCAN+rVV10": 0.0}}, {"quantity": "adsorption energy", "definition": "The energy of the path's start less that of the reactants apart. It's negative where the gas binds, before it reacts. Only places near the reacting sites were searched.", "eV": {"r²SCAN+rVV10": -0.29, "HSE06-D3(BJ)": -0.32, "rev-vdW-DF2": -0.21, "RPBE": 0.24, "ωB97M-V": -0.29}, "agreement": "The slab's 4 methods with dispersion agree on the sign, and span 0.11 eV, or 38% of r²SCAN+rVV10's value. RPBE, without dispersion, has the opposite sign to r²SCAN+rVV10.", "zero_point_term_to_add_eV": {"r²SCAN+rVV10": 0.01}}, {"quantity": "reaction energy", "definition": "The energy of the path's end less that of the reactants apart. It's negative where the step releases energy. The product is the minimum in which this path ends, and may not be the lowest.", "eV": {"r²SCAN+rVV10": 1.19, "HSE06-D3(BJ)": 1.43, "rev-vdW-DF2": 1.3, "RPBE": 2.49, "ωB97M-V": 1.57}, "agreement": "The slab's 4 methods with dispersion agree on the sign, and span 0.38 eV, or 32% of r²SCAN+rVV10's value. RPBE, without dispersion, has the same sign as r²SCAN+rVV10.", "zero_point_term_to_add_eV": {"r²SCAN+rVV10": 0.03}}, {"quantity": "reaction energy to the lowest product found", "definition": "The same equation's energy, to the lowest product of a separate search over sites and conformers, which a learned potential proposed and DFT relaxed. No path to that product was calculated. This case's series take this value. Its route or site: S goes to a terminal O that isn't bonded to that Mo atom. In it Mo55 is bonded to O64, O46, O37, O43, O48 and O28; O70 is bonded to S73 and Mo61; S73 is bonded to O74, O70 and Cl75; Cl76 is bonded to Mo61. In that product the ligand is mainly on another metal atom than the reacting one.", "eV": {"r²SCAN+rVV10": 0.46, "HSE06-D3(BJ)": 0.5, "rev-vdW-DF2": 0.63, "RPBE": 1.73, "ωB97M-V": 0.69}, "agreement": "The slab's 4 methods with dispersion agree on the sign, and span 0.23 eV, or 50% of r²SCAN+rVV10's value. RPBE, without dispersion, has the same sign as r²SCAN+rVV10."}], "rate_constants": {"about": "log₁₀ of rates in s⁻¹ over one saddle at one site, by harmonic transition-state theory. Each takes its method's energies, and r²SCAN+rVV10's quantum vibrations of the atoms that the zero-point terms cover, with those under 50 cm⁻¹ raised to that. The spread is that of the methods with dispersion. It isn't the whole error, since tunnelling, other paths, anharmonic motion and the other atoms' entropy are left out. None is given where a barrier is too low for the theory, or from a molecule that the method binds by under 3kT. They haven't been checked against measurements, and aren't rates of growth or etching.", "tables": [{"of": "From the gas over the saddle. It's for a free site and an ideal gas at 1 Torr, and holds while adsorbed molecules mostly desorb again. None is given where they would mostly fill the site.", "rates": [{"celsius": 150, "log10_per_second": {"r²SCAN+rVV10": -18.7, "HSE06-D3(BJ)": -22.6, "rev-vdW-DF2": -19.0, "RPBE": -33.4, "ωB97M-V": -23.2}, "spread_in_decades": 4.5}, {"celsius": 250, "log10_per_second": {"r²SCAN+rVV10": -15.1, "HSE06-D3(BJ)": -18.2, "rev-vdW-DF2": -15.3, "RPBE": -26.9, "ωB97M-V": -18.7}, "spread_in_decades": 3.6}, {"celsius": 350, "log10_per_second": {"r²SCAN+rVV10": -12.6, "HSE06-D3(BJ)": -15.2, "rev-vdW-DF2": -12.7, "RPBE": -22.5, "ωB97M-V": -15.6}, "spread_in_decades": 3.0}]}, {"of": "From the path's start over the saddle. The molecule can desorb instead, so this doesn't rank gases by how readily they react.", "rates": [{"celsius": 150, "log10_per_second": {"r²SCAN+rVV10": -10.2, "HSE06-D3(BJ)": -14.4, "rev-vdW-DF2": -9.5, "RPBE": null, "ωB97M-V": -14.7}, "spread_in_decades": 5.2}, {"celsius": 250, "log10_per_second": {"r²SCAN+rVV10": -6.1, "HSE06-D3(BJ)": -9.5, "rev-vdW-DF2": -5.5, "RPBE": null, "ωB97M-V": -9.7}, "spread_in_decades": 4.2}, {"celsius": 350, "log10_per_second": {"r²SCAN+rVV10": -3.3, "HSE06-D3(BJ)": -6.1, "rev-vdW-DF2": -2.8, "RPBE": null, "ωB97M-V": -6.3}, "spread_in_decades": 3.5}]}, {"of": "Backwards from the path's end over the saddle.", "rates": [{"celsius": 150, "log10_per_second": {"r²SCAN+rVV10": 8.7, "HSE06-D3(BJ)": 7.7, "rev-vdW-DF2": 9.9, "RPBE": 9.6, "ωB97M-V": 8.7}, "spread_in_decades": 2.2}, {"celsius": 250, "log10_per_second": {"r²SCAN+rVV10": 9.5, "HSE06-D3(BJ)": 8.7, "rev-vdW-DF2": 10.4, "RPBE": 10.2, "ωB97M-V": 9.5}, "spread_in_decades": 1.7}, {"celsius": 350, "log10_per_second": {"r²SCAN+rVV10": 10.0, "HSE06-D3(BJ)": 9.3, "rev-vdW-DF2": 10.8, "RPBE": 10.6, "ωB97M-V": 10.0}, "spread_in_decades": 1.5}]}]}, "notes": ["Where two minima follow each other on the path, the saddle between them wasn't located. They can differ in conformation or in bonding.", "HSE06-D3(BJ)'s values are less sure, since the program warned of the surface before the step, the path's start, the saddle and the path's end (dispersion reference change).", "D3's coefficients for Mo switch near these structures, by a step of about 0.15 eV for each such atom, so HSE06-D3(BJ)'s values, and any that build on them, are less sure."], "states": {"about": "All of these are r²SCAN+rVV10's, unless a key names another method. An atom's number is its place in the cell, and a bonded neighbour is any atom within about 1.3 times the sum of the covalent radii, which at a saddle can be a mere contact. Energies count from the surface before the step, with any arriving gas far away. An imaginary wavenumber is from DFT's curvature along a direction that the optimiser's model gave, so its size is a lower limit. Stiff vibrations are the harmonic ones above 1300 cm⁻¹, of the atoms around the reacting bonds alone. A slab's gap and edges are those of the whole thin slab at its k-points, surface states and underside included, so they aren't the material's own. Where a molecule has no bound empty level, its LUMO is a state of its box. The dipole is the whole cell's, and is positive where its positive end is on top.", "in_order": [{"state": "the surface before the step", "is": "a minimum", "bonded_neighbours_Å": {"Mo55": "O64 1.67, O46 1.75, O37 1.93, O43 1.94, O48 2.18, O28 2.40", "O66": "Mo57 1.67"}, "bader_charges_e": {"Mo55": 2.8, "O66": -0.71}, "gap_eV": {"r²SCAN+rVV10": 2.68, "HSE06-D3(BJ)": 3.66}, "band_edges_from_the_vacuum_eV": {"r²SCAN+rVV10": {"highest_filled": -9.24, "lowest_empty": -6.57}, "HSE06-D3(BJ)": {"highest_filled": -9.99, "lowest_empty": -6.33}}, "dipole_e_Å": 0.03}, {"state": "the arriving gas", "is": "a molecule of SOCl₂", "lengths_Å": {"S73–Cl76": 2.09}, "bonded_neighbours_Å": {"S73": "O74 1.44, Cl75 2.09, Cl76 2.09", "Cl76": "S73 2.09"}, "bader_charges_e": {"S73": 1.76, "Cl76": -0.27}, "homo_lumo_gap_eV": {"r²SCAN+rVV10": 4.44, "HSE06-D3(BJ)": 5.38}}, {"state": "the path's start", "is": "a minimum", "energy_eV": -0.29, "lengths_Å": {"Cl76–Mo55": 4.36, "S73–O66": 3.09, "S73–Cl76": 2.11}, "bonded_neighbours_Å": {"Mo55": "O64 1.66, O46 1.75, O43 1.93, O37 1.93, O48 2.19, O28 2.40", "O66": "Mo57 1.67", "S73": "O74 1.44, Cl75 2.09, Cl76 2.11", "Cl76": "S73 2.11"}, "bader_charges_e": {"Mo55": 2.8, "O66": -0.72, "S73": 1.77, "Cl76": -0.27, "sum over the atoms from the gas": 0.02}, "gap_eV": {"r²SCAN+rVV10": 1.3, "HSE06-D3(BJ)": 2.09}, "dipole_e_Å": -0.14}, {"state": "intermediate 1", "is": "a minimum", "energy_eV": -0.29, "lengths_Å": {"Cl76–Mo55": 4.27, "S73–O66": 4.92, "S73–Cl76": 2.11}}, {"state": "the saddle", "is": "a saddle", "energy_eV": 1.53, "lengths_Å": {"Cl76–Mo55": 2.54, "S73–O66": 2.13, "S73–Cl76": 3.14}, "angles_deg": {"S73–Cl76–Mo55": 78, "Cl76–S73–O66": 134}, "imaginary_wavenumber_per_cm": 113, "stiff_vibrations_per_cm": [1312], "bonded_neighbours_Å": {"Mo55": "O64 1.69, O46 1.75, O37 1.97, O43 2.10, O48 2.26, O28 2.45, Cl76 2.54", "O66": "Mo57 1.76", "S73": "O74 1.42, Cl75 2.01", "Cl76": "Mo55 2.54"}, "bader_charges_e": {"Mo55": 2.73, "O66": -0.82, "S73": 1.91, "Cl76": -0.5, "sum over the atoms from the gas": 0.11}, "gap_eV": {"r²SCAN+rVV10": 1.55, "HSE06-D3(BJ)": 2.36}, "dipole_e_Å": 0.46}, {"state": "the path's end", "is": "a minimum", "energy_eV": 1.19, "lengths_Å": {"Cl76–Mo55": 2.65, "S73–O66": 1.72, "S73–Cl76": 4.46}, "bonded_neighbours_Å": {"Mo55": "O64 1.68, O46 1.75, O37 1.96, O43 2.02, O48 2.34, O28 2.44, Cl76 2.65", "O66": "S73 1.72, Mo57 1.85", "S73": "O74 1.43, O66 1.72, Cl75 2.06", "Cl76": "Mo58 2.57, Mo55 2.65"}, "bader_charges_e": {"Mo55": 2.74, "O66": -0.99, "S73": 2.07, "Cl76": -0.5, "sum over the atoms from the gas": 0.13}, "gap_eV": {"r²SCAN+rVV10": 1.65, "HSE06-D3(BJ)": 2.51}, "dipole_e_Å": 0.14, "other_bonds_since_the_reactants": "Mo58–Cl76 formed"}]}, "structures": {"about": "Positions in Å of the reacting groups and the atoms that hold them, with the vacuum along +z. The minima and saddles are r²SCAN+rVV10's. The slab is periodic in its plane, so two bonded atoms may be printed a cell apart.", "the path's start": "O28 0.92 -0.01 8.18; O37 2.75 -0.01 10.06; O43 -0.92 -0.01 10.04; O46 0.92 2.02 10.29; O48 0.91 -1.89 10.35; Mo55 0.91 0.29 10.57; Mo57 0.91 -3.63 10.56; Mo58 4.60 0.29 10.57; O64 0.88 0.18 12.23; O66 0.89 -3.82 12.21; S73 2.80 -3.78 14.64; O74 3.86 -3.87 15.60; Cl75 0.99 -3.74 15.69; Cl76 2.75 -1.79 13.93", "the saddle": "O28 0.93 0.00 8.23; O37 2.79 -0.09 10.07; O43 -0.97 0.04 9.85; O46 0.76 2.01 10.34; O48 0.94 -1.92 10.25; Mo55 0.95 0.30 10.66; Mo57 0.94 -3.62 10.52; Mo58 4.65 0.26 10.57; O64 0.12 -0.22 12.04; O66 1.11 -3.60 12.27; S73 1.80 -1.92 13.36; O74 2.91 -2.43 14.11; Cl75 0.19 -1.85 14.57; Cl76 2.37 1.07 12.62", "the path's end": "O28 0.92 -0.01 8.20; O37 2.72 -0.15 10.01; O43 -0.94 0.00 9.90; O46 0.77 2.06 10.27; O48 0.89 -1.98 10.45; Mo55 0.92 0.35 10.62; Mo57 0.91 -3.70 10.45; Mo58 4.55 0.31 10.66; O64 0.34 -0.02 12.15; O66 1.04 -3.91 12.28; S73 1.40 -2.79 13.54; O74 2.05 -3.56 14.55; Cl75 -0.56 -2.49 14.07; Cl76 2.78 1.26 12.27"}, "notes_on_the_results": {"doubts": ["The program warned of the lowest product in HSE06-D3(BJ) (dispersion reference change).", "Another proposed path, which might be lower, came to nothing in DFT. The path has a hump, at which no saddle was found."]}, "run_times": ["search for a molecule's low forms with the learned potential OrbMol-v2 (4 atoms): 10 s on 8 vCPUs (AMD EPYC).", "search for the step's paths with the learned potential PET-MAD and D3(BJ) (76 atoms): 4,776 s on 16 vCPUs (AMD EPYC).", "r²SCAN+rVV10 relaxation, with the learned potential PET-MAD choosing the steps, 10 runs (72 to 76 atoms): 51 to 744 s each on 16 vCPUs (AMD EPYC, Intel Xeon, Intel Xeon Platinum 8488C).", "r²SCAN+rVV10 single point, with a search for lower electronic states, 14 runs (72 to 76 atoms): 54 to 211 s each on 16 vCPUs (AMD EPYC, Intel Xeon).", "r²SCAN+rVV10 relaxation of a molecule in the DFT code, with the learned potential PET-MAD choosing the steps (4 atoms): 15 s on 8 vCPUs (AMD EPYC).", "r²SCAN+rVV10 single point of a molecule in the DFT code, with a search for lower electronic states (4 atoms): 20 s on 8 vCPUs (AMD EPYC).", "r²SCAN+rVV10 search for saddles and their ends in the DFT code, with the learned potential PET-MAD choosing the steps (76 atoms): 5,728 s on 16 vCPUs (AMD EPYC).", "search for the lowest product with the learned potential PET-MAD and D3(BJ) (76 atoms): 732 s on 16 vCPUs (AMD EPYC).", "rev-vdW-DF2 single point, with a search for lower electronic states, 2 runs (72 to 76 atoms): 28 to 44 s each on 16 vCPUs (AMD EPYC).", "RPBE single point, with a search for lower electronic states, 2 runs (72 to 76 atoms): 21 to 22 s each on 16 vCPUs (AMD EPYC).", "HSE06-D3(BJ) single point, with a search for lower electronic states (76 atoms): 351 s on 16 vCPUs (Intel Xeon).", "ωB97M-V single point, with a search for lower electronic states (76 atoms): 682 s on 16 vCPUs (AMD EPYC).", "rev-vdW-DF2 single point of a molecule in the DFT code, with a search for lower electronic states (4 atoms): 13 s on 8 vCPUs (AMD EPYC).", "RPBE single point of a molecule in the DFT code, with a search for lower electronic states (4 atoms): 8 s on 8 vCPUs (AMD EPYC).", "HSE06-D3(BJ) single point of a molecule in the DFT code, with a search for lower electronic states (4 atoms): 15 s on 8 vCPUs (AMD EPYC).", "ωB97M-V single point of a molecule in the DFT code, with a search for lower electronic states (4 atoms): 36 s on 8 vCPUs (AMD EPYC).", "HSE06-D3(BJ) single point, with a search for lower electronic states (72 atoms): 12 s on one H200.", "ωB97M-V single point, with a search for lower electronic states (72 atoms): 26 s on one H200.", "rev-vdW-DF2 single points on 3 structures in the DFT code, with a search for lower electronic states (76 atoms): 144 s on 16 vCPUs (Intel Xeon).", "RPBE single points on 3 structures in the DFT code, with a search for lower electronic states (76 atoms): 86 s on 16 vCPUs (AMD EPYC).", "HSE06-D3(BJ) single points on 3 structures in the DFT code, with a search for lower electronic states (76 atoms): 39 s on one H200.", "ωB97M-V single points on 3 structures in the DFT code, with a search for lower electronic states (76 atoms): 90 s on one H200.", "r²SCAN+rVV10 force constants by finite differences in the DFT code, 4 runs (72 to 76 atoms): 347 to 648 s each on 16 vCPUs (AMD EPYC).", "r²SCAN+rVV10 force constants by finite differences in the DFT code (4 atoms): 59 s on 8 vCPUs (AMD EPYC)."]}